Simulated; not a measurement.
{"formula": "ZrTi3Au4", "space_group": "P4mm", "property": "orbital make-up of the electronic states", "method": {"name": "r²SCAN, with Löwdin's projections of the states", "program": "our DFT code", "known_error": "In our tests on 61 crystals, our DFT code and VASP agreed within 0.05 eV on a centre and 1 point on a share nine times in ten, but another choice of orbitals often changes a share by 10 to 60% of itself, and typically moves a centre by 0.1 eV, or by 0.3 for an early metal's d and 0.7 for a metal's p."}, "notes": ["Our DFT code projects the states on free atoms' orbitals, made orthogonal by Löwdin's method, and our own script averages over energy, so counts and shares are approximate.", "A shell's centre is the mean energy of the middle 80% of its filled states, over all its element's atoms, and its marks are the means around their 10% and 90% points. Its count includes its share of the bonds, so a formally empty shell has one too.", "Energies are from the Fermi level, and states are counted down to −12 eV, or −17 for Zr 4d and Ti 3d. A shell may have gaps between its marks, so its centre is a mean and needn't be a level. Weight in a distant band can pull a mark far out, and the centre too.", "Densities of states are of both spins, and are converged to about 5%, except beside narrow peaks and in dips. Those at the Fermi level are averaged over about 0.1 eV, so beside a steep edge they take in its tail.", "The rest of the states lies in shells that aren't named, such as most elements' outer s, or in no orbital, as between the atoms. Most metals' empty p shells aren't projected on, so their neighbours' counts and shares take in part of that weight.", "These states are calculated without spin–orbit coupling, which would split Au 5d."], "values": {"filled_shells": {"Zr 4d": {"electrons_per_atom": 3.2, "centre_eV": -2.12, "lower_mark_eV": -5.8, "upper_mark_eV": -0.5}, "Ti 3d": {"electrons_per_atom": 2.9, "centre_eV": -1.47, "lower_mark_eV": -5.0, "upper_mark_eV": -0.3}, "Au 5d": {"electrons_per_atom": 9.6, "centre_eV": -5.15, "lower_mark_eV": -6.5, "upper_mark_eV": -3.7}}, "states_at_the_fermi_level_per_eV_per_atom": 0.51, "mean_states_per_eV_per_atom_in_ranges_from_the_fermi_level": {"−1.5 to 0 eV": 0.9, "−0.3 to 0 eV": 0.56, "0 to 0.3 eV": 0.47, "0 to 1.5 eV": 0.88}, "shares_at_the_fermi_level_percent": {"Ti 3d": 55, "Zr 4d": 11, "Au 5d": 5, "the rest": 29}, "states_at_the_fermi_level_per_eV_per_atom_of_its_element": {"Zr 4d": 0.46, "Ti 3d": 0.75, "Au 5d": 0.05}}, "structure": {"cell": {"a": 4.789, "c": 6.153}, "sites": [["Zr", "1a", 0, 0, 0], ["Ti", "1b", 0.5, 0.5, 0.0074], ["Ti", "2c", 0.5, 0, 0.2839], ["Au", "1a", 0, 0, 0.498], ["Au", "1b", 0.5, 0.5, 0.5008], ["Au", "2c", 0.5, 0, 0.7694]], "relaxed_in": "r²SCAN", "starting_structure": "a calculated one from the Open Quantum Materials Database"}, "ground_state": {"method": "r²SCAN", "program": "our DFT code", "energy_above_hull_meV_per_atom": 40, "magnetic_order": "none"}, "notes_on_the_results": {"notes": ["Within 1.5 eV of the Fermi level the density of states, per eV and atom and averaged over about 0.1 eV, is highest (1.88) at −0.80 eV. It stays above half of that from −0.97 to −0.63 eV. Within 1.5 eV of the Fermi level it is lowest (0.45) at +0.40 eV."]}, "run_times": {"this_property": ["Our DFT code, r²SCAN single point with density of states (8 atoms, 384 k-points, 2,156-point k-mesh for the density of states): 27 s on 16 vCPUs (AMD EPYC)."]}}